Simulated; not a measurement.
{"formula": "Sr10Ge6F", "space_group": "I-42m", "property": "relaxed structure and formation energy", "method": {"name": "r²SCAN", "program": "dft", "known_error": "On alloys and other crystals with few anions or none in our tests, it missed measured formation enthalpies by 0.05 eV per atom and volumes by 1.5% on average. Its competing phases and elements may have used any of our builds. Put on one zero, their energies agreed within 0.13 meV per atom in nine of ten, but about one magnetic run in fifty ended in another state."}, "notes": ["A learned potential took the relaxation's first steps, and DFT finished it. No distortion of lower symmetry was looked for, except any that an order of spins or orbitals brings, so the crystal may be unstable against one.", "The hull is built from a list of measured and predicted phases of these elements, in the same method. Most of those were relaxed by a learned potential and then loosely by DFT, which in a few left the potential's cell as it was.", "The states at the Fermi level are averaged over about 0.1 eV.", "A label such as Sr1 counts that element's sites, in the structure's order.", "The formation energy is relative to fcc Sr (ferromagnetic in r²SCAN, unlike the real metal; the moments lower that metal by about 8 meV per Sr atom), diamond Ge and F₂ molecules.", "Our list of phases has no other structure of this formula, so none was compared."], "caution": "Some of these results are doubtful; see the notes after them.", "structure": {"cell": {"a": 8.112, "c": 15.778}, "sites": [["Sr", "4d", 0, 0.5, 0.25], ["Sr", "8i", 0.1679, 0.1679, 0.1007], ["Sr", "8i", 0.1784, 0.1784, 0.3907], ["Ge", "4c", 0, 0.5, 0], ["Ge", "8i", 0.1122, 0.1122, 0.7485], ["F", "2a", 0, 0, 0]], "relaxed_in": "r²SCAN", "before_relaxation": {"source": "a guess, made by putting other elements into another crystal's structure, and relaxing or resizing it with learned potentials", "space_group": "I-42m", "cell": {"a": 8.178, "c": 15.617}, "sites": [["Sr", "4d", 0, 0.5, 0.25], ["Sr", "8i", 0.1678, 0.1678, 0.1022], ["Sr", "8i", 0.178, 0.178, 0.3887], ["Ge", "4c", 0, 0.5, 0], ["Ge", "8i", 0.1128, 0.1128, 0.7491], ["F", "2a", 0, 0, 0]]}}, "values": {"formation_energy_eV_per_atom": -0.983, "energy_above_hull_meV_per_atom": 3, "cohesive_energy_eV_per_atom": 3.46, "band_gap_eV": 0.0, "states_at_fermi_level_per_eV_per_atom": 0.49, "unenhanced_sommerfeld_coefficient_mJ_per_K2_per_mol_of_atoms": 1.15, "density_g_per_cm3": 4.26, "volume_Å3_per_atom": 30.54, "magnetic_order": "ferromagnetic", "kind_of_order_is_decided_in_this_method": false, "net_moment_μB_per_formula_unit": 0.69, "dimensions_of_bonding": 3, "is_polar": false, "nearest_neighbours_Å": {"Sr–F": 2.5, "Ge–Ge": 2.57, "Sr–Ge": 3.27}, "neighbours": {"Sr1": "6 Ge (4 at 3.28 and 2 at 3.94 Å) and 8 Sr (4 at 3.72 and 4 at 3.83 Å)", "Sr2": "1 F at 2.50 Å, 5 Ge (2 at 3.32, 2 at 3.41 and 1 at 3.44 Å) and 4 Sr (1 at 3.75, 2 at 3.83 and 1 at 3.85 Å)", "Sr3": "5 Ge (2 at 3.27, 1 at 3.29 and 2 at 3.45 Å) and 6 Sr at 3.72 to 4.16 Å", "Ge1": "10 Sr (4 at 3.41, 4 at 3.45 and 2 at 3.94 Å)", "Ge2": "1 Ge at 2.57 Å and 8 Sr at 3.27 to 3.44 Å", "F": "4 Sr at 2.50 Å [FSr₄ tetrahedron, angles 101 to 114°]"}, "lowest_mixture_of_other_formulas": [{"formula": "Sr5Ge3F", "space_group": "I4/mcm", "share_of_atoms": 0.529, "formation_energy_eV_per_atom": -1.27, "structure_is_by_analogy": true}, {"formula": "Sr2Ge", "space_group": "Pnma", "share_of_atoms": 0.353, "formation_energy_eV_per_atom": -0.649, "structure_is_from": "the Materials Project"}, {"formula": "SrGe", "space_group": "Cmcm", "share_of_atoms": 0.118, "formation_energy_eV_per_atom": -0.721, "structure_is_from": "the Materials Project"}], "energy_above_that_mixture_meV_per_atom": 3}, "notes_on_the_results": {"notes": ["The relaxed crystal is itself among the listed phases, one built by analogy with a form of Ca₁₀Ge₆F.", "The magnetic order is undecided, since a rougher run with opposed spins, which are slight within the atomic spheres, ended near or below parallel spins and wasn't followed up. DFT often gives a metal weak moments that the real one lacks, so this one's may not be real."]}, "run_times": {"relaxation_and_ground_state": ["The learned potential PET-MAD, first guess at the structure, which DFT may not use (17 atoms): 11 s on 4 vCPUs (AMD EPYC).", "r²SCAN single point, 2 runs (17 atoms): 26 s (16 k-points, spin-polarised) and 28 s (5×5×5 k-mesh, light settings) on 4 vCPUs (AMD EPYC).", "r²SCAN single point, 9 runs (spin-polarised): from 16 s (17 atoms, 5×5×5 k-mesh, light settings) to 49 s (34 atoms, 64 k-points, light settings) on 16 vCPUs (AMD EPYC), summing to 4.8 min.", "r²SCAN relaxation (17 atoms, 75 k-points, spin-polarised, 5 steps): 32 s on 16 vCPUs (AMD EPYC).", "r²SCAN single point with band energies (17 atoms, 200 k-points, bands at 61 k-points, spin-polarised): 64 s on 16 vCPUs (AMD EPYC).", "Together these used 1.8 vCPU-hours."]}}